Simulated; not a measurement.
{"formula": "Ba2AcSbO6", "space_group": "R-3", "property": "refractive index and optical absorption", "method": {"name": "r²SCAN by independent particles, moved to HSE06's gap, without excitons, local fields, phonons or spin–orbit coupling", "program": "dft", "known_error": "In our tests on 54 crystals with direct gaps over 1.2 eV, it missed the refractive index measured below the gap by 3% on average, while Abbe numbers were about a quarter too high, and absorption near the edge was often only half the measured."}, "notes": ["If p, d or f levels of Sb form a band edge, spin–orbit coupling mixes them, which can brighten a weak or forbidden transition, though not one that parity forbids.", "The remaining notes are on the crystal's structure and ground state.", "The gap in r²SCAN is typically 20 to 30% too narrow, by our tests.", "With spin–orbit coupling a gap in r²SCAN is usually too narrow, so it needn't be nearer the real one than the gap without."], "caution": "The crystal's structure or ground state is in some doubt; see the notes after the results.", "structure": {"cell": {"a": 6.241, "c": 14.925}, "sites": [["Ba", "6c", 0, 0, 0.2542], ["Ac", "3a", 0, 0, 0], ["Sb", "3b", 0, 0, 0.5], ["O", "18f", 0.0391, 0.4569, 0.244]], "relaxed_in": "r²SCAN", "starting_structure": "a guess, made by putting other elements into another crystal's structure, and relaxing or resizing it with learned potentials"}, "values": {"refractive_index_at_long_wavelengths": 1.93, "electronic_permittivity": 3.74, "refractive_index_at_589_nm": 1.96, "refractive_index_at_589_nm_by_polarisation": {"across c": 1.97, "along c": 1.95}, "birefringence_at_long_wavelengths": 0.023, "birefringence_at_589_nm": 0.025, "abbe_number": 43, "onset_of_direct_absorption_at_1_per_μm_eV": 6.03, "onset_above_band_gap_eV": 0.62, "onset_of_direct_absorption_at_10_per_μm_eV": 6.31, "direct_absorption_at_589_nm_per_μm": 0, "efficiency_of_an_ideal_solar_cell_0.5_μm_thick_by_direct_absorption_percent": 0.0}, "ground_state": {"method": "r²SCAN", "program": "dft", "energy_above_hull_meV_per_atom": 0, "magnetic_order": "none"}, "notes_on_the_results": {"notes": ["Every transition is moved up by 0.92 eV, which makes the least direct gap 5.68 eV, as in HSE06. The band gap in HSE06 is 5.41 eV, and without phonons nothing is absorbed between the two.", "The transition across r²SCAN's least direct gap, at Γ, is forbidden or nearly so: its Kane energy 2|p|²/m is under 0.01 eV. The first transition at that point whose mean Kane energy is 1 eV or more lies 0.41 eV higher.", "Direct absorption that is under 1 per μm, but can still matter in a thick piece, begins at the least direct gap of 5.68 eV.", "The polarisations' onsets lie close together: their spread, from where one reaches 1 per μm to where all do, is 0.01 eV.", "Up to 13 eV, the mean ε₂, smoothed by 0.1 eV, has peaks of 6.3 at 8.2 eV and 3.8 at 11.7 eV.", "Spin–orbit coupling, which is left out, narrows the band gap by 0.20 eV, but hardly changes the least direct one.", "The onsets share the error of HSE06's gap. In our tests on crystals other than halides to which it gave 4 to 6 eV, HSE06 missed 14 measured band gaps by 0.4 eV on average, nearly always too narrow, and 28 edges of absorption by as much, either way.", "The remaining notes are on the crystal's structure and ground state.", "Learned potentials relaxed some other structures of this formula and put them higher, and DFT didn't calculate them, so one may still be lower."]}, "run_times": {"this_property": ["HSE06 single point with band energies (10 atoms, 3×3×3 k-mesh, bands at 5 k-points): 12 s on 16 vCPUs (AMD EPYC).", "r²SCAN single point with independent-particle optics, 2 runs (10 atoms, 98 k-points): 9 s (1 k-point for the optics, 44 empty bands) and 80 s (57 empty bands, k·p interpolation between the k-points) on 4 vCPUs (AMD EPYC).", "Together these used 9.1 vCPU-minutes."]}}